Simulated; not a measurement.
{"formula": "CaSc2TiO6", "space_group": "R3", "property": "point defect", "of": {"defect": "La on Ca's site"}, "method": {"name": "HSE06 supercell at one k-point, with the atoms held where r²SCAN left them after a search in PBEsol, and corrected for its size", "program": "VASP 6.6.1, with our DFT code for the band gap and the permittivities, and pydefect 0.10.1 for the correction"}, "notes": ["Charges from +1 to −1 were calculated, in a supercell of 60 atoms whose images lie 9.5 Å apart. There, at one mean-value k-point, away from Γ, VASP relaxed ten defect structures with PBEsol, and then, with r²SCAN, the best at each charge that the defect held. A relaxation stops, often at its first step in the second functional, once it is predicted to gain under 4 meV more in the first or 8 meV in the second, and that gain is counted. One that runs out of steps may have up to 50 meV left. The size correction (after Kumagai and Oba) uses a static permittivity of 21 to 22 by axis.", "Only the nearest neighbours are listed, so longer bonds may be left out.", "In such a compound of Ti, HSE06's gap may be too wide as well as too narrow, and the levels' depths err with it.", "The remaining notes are on the crystal's structure and ground state.", "In a wide-gap oxide of Ti, V, Nb, Ta, Mo or W, the gap in r²SCAN is typically 0 to 15% below the measured edge of absorption, by our tests."], "caution": "Some of these results are doubtful; see the notes after them.", "values": {"host_band_gap_eV": 5.21, "stable_charges": [1, 0], "further_charges_may_be_stable": true, "transition_levels": [{"charges": "+1/0", "above_valence_band_eV": 4.22, "below_conduction_band_eV": 0.99}]}, "structure": {"cell": {"a": 5.356, "c": 14.302}, "sites": [["Ca", "3a", 0, 0, 0], ["Sc", "3a", 0, 0, 0.2195], ["Sc", "3a", 0, 0, 0.7236], ["Ti", "3a", 0, 0, 0.5177], ["O", "9b", 0.0182, 0.3345, 0.1246], ["O", "9b", 0.0786, 0.7088, 0.2828]], "relaxed_in": "r²SCAN", "starting_structure": "a calculated one from the Alexandria database"}, "ground_state": {"method": "r²SCAN", "program": "our DFT code", "energy_above_hull_meV_per_atom": 74, "magnetic_order": "none"}, "notes_on_the_results": {"notes": ["VASP then ran HSE06 on two of the defect's structures and on the perfect cell, with the atoms held. Those are the states that were stable in r²SCAN or might become so, with any other spin that lay lowest in PBEsol but that neither of the two could hold, and the hybrid hasn't tested any other charge. The valence-band top is the perfect cell's highest level, moved by r²SCAN's step from its k-point to the true top, and the gap of 5.2 eV is HSE06's by our DFT code.", "As the Fermi level rises through the gap, the defect's charge goes from +1 to 0. (+1/0) lies 4.22 eV above the valence-band top and 0.99 eV below the conduction-band bottom. No negative state was found to be stable in the gap (but no starting structure put a second electron into the first one's distortion).", "Counting from the valence-band top, the study from r²SCAN's energies, in the same gap, has (+1/0) at 4.18 eV. That study's energy at a charge of 0 isn't plain r²SCAN's, whose self-interaction tends to spread a carrier. The trapped electron's energy is taken from its orbital, as calculated in the same structure without that carrier.", "At a charge of +1, it has 6 O at 2.27 to 2.63 Å, where Ca had 6 O at 2.24 to 2.49 Å. At a charge of 0, with one unpaired electron and 92% of the atoms' spin on one Ti, it has 6 O at 2.27 to 2.70 Å, where Ca had 6 O at 2.24 to 2.49 Å, and lies 0.3 Å off the site.", "With self-interaction taken out, the study in r²SCAN traps an electron 1.03 eV from the conduction-band bottom, at a charge of 0. Methods can differ by half an eV or more on such a carrier, even on one structure.", "Where La has a partly filled d or f shell, its levels are less sure, since its structures and spins come from semilocal functionals, and a hybrid too can misplace such a shell. At a charge of −1 the extra electrons spread widely from each of the search's usual starting structures that settled in PBEsol, whose conduction band lies too low. A DX centre isn't ruled out."], "on_the_method": {"known_error": "Twenty donors' levels were 0.13 eV from measured ones on average, but the eight deeper than 0.1 eV were 0.3 off and the worst 1.2."}}, "run_times": {"this_property": ["Our DFT code, r²SCAN single point (10 atoms, 98 k-points): 8 s on 4 vCPUs (Intel Xeon).", "Our DFT code, HSE06 single point with band energies (10 atoms, 50 k-points, bands at 3 k-points): 33 s on 16 vCPUs (AMD EPYC).", "Our DFT code, r²SCAN single point with band energies (10 atoms, 196 k-points, bands at 4 k-points): 16 s on 4 vCPUs (AMD EPYC).", "Our DFT code, r²SCAN DFPT Γ-point phonons, permittivity and Born charges with their ground state (10 atoms, 98 k-points, further k-points of its own for the field's response): 20 s on 16 vCPUs (AMD EPYC).", "pydefect, finite-size charge corrections, 18 runs: 1 to 3 s each on 4 vCPUs (AMD EPYC), summing to 38 s.", "Its runs, timed or not, include those on the perfect crystal, and the semilocal search for the defect's structures."]}}